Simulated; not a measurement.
{"formula": "Sr4Al6O12Se", "space_group": "I-43m", "property": "phonon spectrum", "method": {"name": "harmonic phonons by finite displacements in r²SCAN", "program": "The DFT code for the forces and phonopy 4.13 for the interpolation, with our own scripts for the force constants and sums", "known_error": "In our tests of r²SCAN on insulators without moments, the highest optical frequency at Γ, without any longitudinal shift, was typically 1.3% from the measured one (91 crystals) and the entropy at 298 K 1.2% (62), with nine in ten within about 6 and 4%, but one soft polar mode was 30% too low."}, "notes": ["The force constants are from frozen waves at 3 distinct wavevectors, on a superlattice that is at least 16 Å across.", "The LO–TO splitting is from Born charges and ε∞ found by perturbation theory with r²SCAN.", "The sums over the modes are given whether or not the crystal survives to each temperature, and leave out anharmonicity and thermal expansion.", "An instability between the calculated wavevectors could be missed, as could a weak one to a uniform strain.", "The Debye temperature is that of a Debye spectrum with the same mean frequency, and can lie far from the usual one, which rests on the sound waves.", "The dispersion's lines are in the reciprocal axes of the conventional cell, and run from Γ up to the wave that doubles the primitive cell. A point with * is interpolated, which is least sure for the lowest branches, and can make a real mode imaginary. At ζ = 0 the longitudinal modes have their shift for that direction.", "The remaining notes are on the crystal's structure and ground state.", "The gap in r²SCAN is typically 20 to 30% too narrow, by our tests."], "values": {"has_imaginary_modes": false, "highest_frequency_cm-1": 949, "optical_frequencies_at_gamma_cm-1": [50, 50, 50, 68, 68, 68, 97, 100, 100, 100, 120, 120, 134, 134, 134, 175, 175, 175, 187, 187, 187, 194, 212, 248, 248, 248, 288, 288, 288, 291, 291, 388, 388, 388, 392, 392, 392, 403, 403, 403, 423, 445, 445, 511, 511, 518, 518, 518, 629, 629, 629, 681, 681, 681, 827, 863, 863, 863, 891, 891, 891, 913, 913, 937, 937, 937], "frequencies_at_zone_boundary_cm-1": {"N": [30, 52, 54, 66, 66, 79, 88, 93, 98, 102, 104, 114, 122, 125, 129, 133, 136, 144, 151, 154, 158, 182, 199, 203, 226, 229, 234, 251, 270, 278, 285, 306, 308, 314, 327, 342, 355, 371, 379, 383, 409, 420, 422, 437, 451, 457, 471, 494, 551, 571, 590, 610, 610, 620, 658, 684, 700, 843, 849, 862, 890, 892, 892, 904, 920, 927, 932, 942, 946], "H": [54, 54, 54, 86, 86, 86, 106, 106, 106, 113, 113, 135, 135, 135, 138, 138, 138, 143, 143, 143, 146, 210, 210, 210, 225, 225, 257, 257, 257, 278, 278, 278, 344, 344, 344, 344, 344, 348, 348, 348, 357, 424, 424, 424, 431, 431, 478, 579, 579, 579, 594, 605, 605, 605, 669, 669, 669, 861, 861, 861, 890, 891, 891, 891, 911, 911, 948, 948, 948]}, "dispersion_cm-1": {"(ζ, 0, 0)": {"ζ = 0": [0, 0, 0, 50, 50, 50, 68, 68, 87, 97, 100, 100, 101, 120, 120, 134, 134, 139, 175, 175, 175, 187, 187, 194, 204, 212, 248, 248, 248, 288, 288, 288, 291, 291, 388, 388, 388, 392, 392, 402, 403, 403, 423, 437, 445, 445, 511, 511, 518, 518, 518, 629, 629, 640, 681, 681, 689, 827, 863, 863, 891, 891, 891, 913, 913, 929, 937, 937, 937], "ζ = 1/2*": [54, 54, 56, 69, 69, 79, 86, 88, 88, 103, 109, 109, 115, 117, 136, 136, 139, 145, 148, 162, 162, 179, 197, 197, 223, 237, 243, 243, 249, 286, 290, 299, 299, 314, 346, 346, 367, 379, 379, 393, 396, 419, 419, 429, 431, 448, 466, 545, 548, 548, 579, 617, 617, 623, 677, 677, 681, 839, 862, 862, 891, 891, 892, 901, 907, 930, 942, 942, 942], "ζ = 1": [54, 54, 54, 86, 86, 86, 106, 106, 106, 113, 113, 135, 135, 135, 138, 138, 138, 143, 143, 143, 146, 210, 210, 210, 225, 225, 257, 257, 257, 278, 278, 278, 344, 344, 344, 344, 344, 348, 348, 348, 357, 424, 424, 424, 431, 431, 478, 579, 579, 579, 594, 605, 605, 605, 669, 669, 669, 861, 861, 861, 890, 891, 891, 891, 911, 911, 948, 948, 948]}, "(ζ, ζ, 0)": {"ζ = 0": [0, 0, 0, 50, 50, 50, 68, 68, 87, 97, 100, 100, 101, 120, 120, 134, 134, 139, 175, 175, 175, 187, 187, 194, 204, 212, 248, 248, 248, 288, 288, 288, 291, 291, 388, 388, 388, 392, 392, 402, 403, 403, 423, 437, 445, 445, 511, 511, 518, 518, 518, 629, 629, 640, 681, 681, 689, 827, 863, 863, 891, 891, 891, 913, 913, 929, 937, 937, 937], "ζ = 1/4*": [34, 38, 52, 58, 62, 72, 76, 82, 84, 93, 97, 103, 116, 119, 128, 134, 139, 142, 152, 165, 166, 185, 192, 196, 221, 230, 239, 243, 261, 274, 284, 297, 300, 303, 355, 369, 373, 385, 385, 391, 408, 415, 424, 435, 449, 452, 479, 497, 534, 547, 561, 621, 623, 631, 670, 682, 695, 833, 858, 863, 891, 891, 892, 908, 916, 929, 935, 940, 942], "ζ = 1/2": [30, 52, 54, 66, 66, 79, 88, 93, 98, 102, 104, 114, 122, 125, 129, 133, 136, 144, 151, 154, 158, 182, 199, 203, 226, 229, 234, 251, 270, 278, 285, 306, 308, 314, 327, 342, 355, 371, 379, 383, 409, 420, 422, 437, 451, 457, 471, 494, 551, 571, 590, 610, 610, 620, 658, 684, 700, 843, 849, 862, 890, 892, 892, 904, 920, 927, 932, 942, 946]}, "(ζ, ζ, ζ)": {"ζ = 0": [0, 0, 0, 50, 50, 50, 68, 68, 87, 97, 100, 100, 101, 120, 120, 134, 134, 139, 175, 175, 175, 187, 187, 194, 204, 212, 248, 248, 248, 288, 288, 288, 291, 291, 388, 388, 388, 392, 392, 402, 403, 403, 423, 437, 445, 445, 511, 511, 518, 518, 518, 629, 629, 640, 681, 681, 689, 827, 863, 863, 891, 891, 891, 913, 913, 929, 937, 937, 937], "ζ = 1/2*": [46, 46, 59, 59, 59, 93, 93, 93, 116, 116, 116, 117, 124, 124, 131, 131, 131, 136, 136, 136, 144, 199, 199, 199, 222, 222, 244, 244, 244, 297, 297, 297, 310, 343, 343, 343, 350, 350, 350, 366, 424, 424, 440, 440, 440, 471, 471, 471, 570, 570, 570, 617, 617, 617, 656, 656, 725, 848, 848, 848, 889, 894, 894, 920, 920, 920, 937, 937, 937], "ζ = 1": [54, 54, 54, 86, 86, 86, 106, 106, 106, 113, 113, 135, 135, 135, 138, 138, 138, 143, 143, 143, 146, 210, 210, 210, 225, 225, 257, 257, 257, 278, 278, 278, 344, 344, 344, 344, 344, 348, 348, 348, 357, 424, 424, 424, 431, 431, 478, 579, 579, 579, 594, 605, 605, 605, 669, 669, 669, 861, 861, 861, 890, 891, 891, 891, 911, 911, 948, 948, 948]}}, "density_of_states": {"bin_width_cm-1": 50, "percent_of_modes": [2, 11, 14, 6, 7, 5, 6, 7, 7, 3, 2, 4, 4, 4, 1, 0, 1, 8, 8]}, "mean_frequency_cm-1": 400, "mean_frequency_by_element_cm-1": {"Sr": 122, "Al": 500, "O": 468, "Se": 102}, "debye_temperature_of_the_mean_frequency_K": 767, "widest_gap_cm-1": 102, "branch_groups": [{"branches": 54, "range_cm-1": [0, 640], "kinetic_energy_percent": {"O": 48, "Al": 24, "Sr": 22}}, {"branches": 3, "range_cm-1": [656, 725], "kinetic_energy_percent": {"Al": 74, "O": 26}}, {"branches": 3, "range_cm-1": [827, 863], "kinetic_energy_percent": {"O": 75, "Al": 25}}, {"branches": 9, "range_cm-1": [889, 949], "kinetic_energy_percent": {"O": 79, "Al": 21}}], "zero_point_energy_meV_per_atom": 74.4, "vibrational_free_energy_meV_per_atom": {"50 K": 74, "100 K": 72, "200 K": 61, "298 K": 43, "600 K": -47, "1000 K": -219}, "vibrational_entropy_J_per_K_mol_atoms": {"50 K": 2.2, "100 K": 6.5, "200 K": 14.4, "298 K": 20.9, "600 K": 35.2, "1000 K": 47.1}, "isochoric_heat_capacity_J_per_K_mol_atoms": {"50 K": 4.1, "100 K": 8.6, "200 K": 14.4, "298 K": 18.0, "600 K": 22.5, "1000 K": 24.0}, "isochoric_specific_heat_at_298_K_J_per_g_K": 0.528, "mean_on_site_force_constant_N_per_m": {"Sr": 102, "Al": 490, "O": 285, "Se": 57}, "rms_displacement_along_one_axis_at_298_K_Å": {"Sr": 0.107, "Al": 0.078, "O": 0.114, "Se": 0.126}, "rms_displacement_along_one_axis_at_0_K_Å": {"Sr": 0.045, "Al": 0.044, "O": 0.062, "Se": 0.05}}, "structure": {"cell": {"a": 9.319}, "sites": [["Sr", "8c", 0.1921, 0.1921, 0.1921], ["Al", "12d", 0.25, 0.5, 0], ["O", "24g", 0.1537, 0.1537, 0.453], ["Se", "2a", 0, 0, 0]], "relaxed_in": "r²SCAN", "starting_structure": "a calculated one from the Materials Project"}, "ground_state": {"method": "r²SCAN", "program": "dft", "energy_above_hull_meV_per_atom": 2, "magnetic_order": "none"}, "notes_on_the_results": {"notes": ["The optical frequencies at Γ are without the shift of the longitudinal modes, which takes none above the highest.", "The zone's boundary is listed only where a wave doubles the cell. The softest mode there has 48% of its kinetic energy on Sr, 30% on Se and 17% on O. Se moves furthest."]}, "run_times": {"this_property": ["r²SCAN single point (23 atoms, 32 k-points): 22 s on 4 vCPUs (AMD EPYC).", "r²SCAN single point, 32 runs: from 10 s (23 atoms, 32 k-points) to 29 s (46 atoms, 16 k-points) on 16 vCPUs (AMD EPYC), summing to 10 min.", "r²SCAN DFPT permittivity and Born charges with their ground state (23 atoms, 3×3×3 k-mesh, further k-points of its own for the field's response): 59 s on 4 vCPUs (Intel Xeon Platinum 8488C).", "phonopy, phonon spectrum and thermal properties from given force constants (23 atoms): 3 s on 4 vCPUs (AMD EPYC).", "phonopy, phonon density of states from given force constants (23 atoms): 2 s on 4 vCPUs (AMD EPYC).", "phonopy, phonon dispersion from given force constants (23 atoms): 2 s on 4 vCPUs (AMD EPYC).", "Together these used 2.8 vCPU-hours."]}}